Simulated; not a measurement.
{"formula": "Ru2I3Br3", "space_group": "Pm", "property": "Mössbauer parameters", "of": {"nucleus": "99Ru"}, "method": {"name": "r²SCAN+rVV10", "program": "dft", "known_error": "In our tests its isomer shifts missed 11 measured ones by 0.06 mm/s on average, of a range of 1.9."}, "notes": ["The parameters are for atoms at rest. Velocities are for the γ ray of 89.4 keV. The coupling is eQVzz, for the excited level's tabulated quadrupole moment Q of +231 mb (Stone, IAEA, INDC(NDS)-0833, 2021).", "The isomer shift is against Ru metal, from the density at the nucleus by a straight line that is fitted to the measured shifts of 11 sites. Four of those are complex ions, which we calculated in salts of our own choice. We haven't compared this nucleus's calculated couplings with measured ones.", "Spin–orbit coupling is left out, which can move the gradients at and beside I. In our tests it moved some heavy elements' by next to nothing, and Bi's in Bi₂Se₃ by over half."], "caution": "The crystal's structure or ground state is in some doubt; see the notes after the results.", "structure": {"cell": {"a": 6.656, "b": 6.01, "c": 6.795, "beta": 118.68}, "sites": [["Ru", "2c", 0, 0.2755, 0], ["I", "1a", 0.0133, 0, 0.6938], ["I", "1a", 0.3177, 0, 0.3097], ["I", "1b", 0.6612, 0.5, 0.675], ["Br", "1a", 0.7128, 0, 0.0067], ["Br", "1b", 0.3099, 0.5, 0.9981], ["Br", "1b", 0.9828, 0.5, 0.3014]], "relaxed_in": "r²SCAN+rVV10", "starting_structure": "a calculated one from the Open Quantum Materials Database"}, "values": {"sites": {"Ru": {"isomer_shift_mm_per_s": -0.68, "quadrupole_coupling_mm_per_s": 1.13, "Vzz_1e21_V_per_m2": 14.6, "asymmetry": 0.29, "Vzz_axis": "along b (towards a neighbouring Ru)"}}}, "ground_state": {"method": "r²SCAN+rVV10", "program": "dft", "energy_above_hull_meV_per_atom": 6, "magnetic_order": "none"}, "notes_on_the_results": {"notes": ["By Löwdin's projections, Ru's d orbitals hold 7.16 electrons, and dxy + dx²−y² − (dxz + dyz)/2 − dz² is +0.42, with z along the axis of Vzz. These counts move charge from anions to cations, so they compare only between sites with like neighbours, and to about 0.03 electron. A positive imbalance makes Vzz more positive, but uneven p orbitals, which aren't counted, often outweigh it.", "The remaining notes are on the crystal's structure and ground state.", "The ground state's bands, in r²SCAN+rVV10, touch or overlap only slightly, and that functional can close a real gap.", "Spin–orbit coupling takes the ground state's density of states at the Fermi level from 0.18 to 0.00 per eV per atom."]}, "run_times": {"this_property": ["r²SCAN+rVV10 single point with electric field gradients, 2 runs (8 atoms): 39 s (864 k-points) and 81 s (1,680 k-points) on 16 vCPUs (Intel Xeon).", "r²SCAN+rVV10 single point (8 atoms, 360 k-points): 33 s on 16 vCPUs (Intel Xeon).", "Together these used 41 vCPU-minutes."]}}